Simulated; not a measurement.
{"fragment": "SiCl4", "formula": "SiCl4", "covered_by": "CH3*, 6 in the cell, or 3.8 a nm²", "face": "PtSi(011)", "about": "Part of a network of reactions for the thermal atomic layer deposition of PtSi on itself. The slab was cut from the crystal at rev-vdW-DF2's lattice (a = 5.657, b = 3.626, c = 5.967 Å), and is 8.2 Å thick, with its lowest 50% of atoms held and Si outermost. In rev-vdW-DF2 it had the lowest surface energy of 37 endings of 9 low-index faces that aren't polar, each in its smallest cell, at chemical potentials midway between those of the film's equilibria with its two neighbouring solids. In rev-vdW-DF2's tests of this slab with Cl, CO and an adatom, a finer k-mesh than the energies' moved an energy of adsorption by up to 0.02 eV (1.4%), and more held layers by 0.11 eV (9.7%), where the percentages are of those energies' mean size.", "method": "Plane-wave PAW DFT in our DFT code. rev-vdW-DF2 made the structures and vibrations, from starts that learned potentials proposed, and r²SCAN+rVV10, optB88-vdW and RPBE are single points on those structures. optB88-vdW is close kin to rev-vdW-DF2, so their agreement shows little. RPBE has no dispersion, so it binds large fragments too weakly, to the slab and to each other. A star marks what is adsorbed. Energies are electronic, with no zero-point energy unless they say so. PET-MAD ran with D3 dispersion. The slab is Pt48Si48, with its lowest 48 atoms held, in a cell of 1.58 nm² by 27.5 Å, with a dipole correction. Its k-mesh is 2×2 shifted for structures and 2×2 shifted for energies, which are extrapolated from a Gaussian smearing of 0.2 eV. Each energy had a search for lower electronic states. rev-vdW-DF2's also tested for a magnet, and the other methods have spin only where it found one. In a bond or a structure the slab's atoms are marked (s) and the layer's (l), and z is from the slab's highest atom under the layer alone. Atoms count as bonded within 1.22 times the sum of their covalent radii plus 0.1 Å, and hollows of different stacking aren't told apart. Wavenumbers are with the slab held still, so by the reduced mass the stretch of a bond to one of its atoms is too low, by up to about half where that atom is much the lighter. The layer is held still too, so the stretch of a heavy atom's bond to one of its light atoms can be several times too low. The layer's copies are spectators, and whatever the equation names is added to them. Every structure has that same count, which stay whole on the slab but are arranged anew, and its energy is taken against the layer alone, as its own search arranged it, which needn't be the lowest way. What is added can squeeze the spectators into the rest of a small cell, which can cost more than on a wide face at this coverage. Only a metal atom that is added, bare or in a complex, may bond to spectators, and not if one of its ligands is their like. Any other bond to one counts as another species, and so as another step. Whether such a layer would form, or last at a process's temperature, isn't tested here.", "the_layer_alone_in_rev-vdW-DF2": {"copies_by_their_bonds": {"C to 1 Si": 6}}, "known_errors": ["Against 9 binding energies of H, O and small molecules on Ru, Rh and Ir, derived from measurements, the mean absolute error was 0.33 eV (29% of the mean size) in rev-vdW-DF2, 0.49 (43%) in r²SCAN+rVV10, 0.33 (29%) in optB88-vdW and 0.29 (25%) in RPBE. In rev-vdW-DF2, all of them were too strong. RPBE's error is mostly that of NH₃ and two alkanes, which it binds too weakly or not at all. In rev-vdW-DF2, 7 differences between them of over 0.2 eV (0.61 on average) were 25% off, and 100% had the right sign. So rev-vdW-DF2 missed our pass mark (0.2 eV and 25%, with differences under 50% off and 85% right in sign). Trends between faces are barely tested. No measured case had a halogen, a precursor or a large ligand, or was on Mo or a compound.", "That check is of clean faces. Among spectators only two values were checked, water's binding among O on Ru and CO's barrier to burning among O on Rh (with 0.44 of a layer, against the measured 0.5), and the mean absolute error was 0.18 eV (20% of the mean size) in rev-vdW-DF2, 0.33 (37%) in r²SCAN+rVV10, 0.18 (21%) in optB88-vdW and 0.27 (30%) in RPBE. These are too few for a pass.", "A lower arrangement may exist. A fragment that is no step's reactant has seldom had such a start.", "Of 161 random states and tops on covered faces, a search twice as long from another seed found one lower by over 0.1 eV for 29 (18%), by 1.12 eV at most, and only a higher one for 25. It found one for 1 of the 2 that had none.", "In 14 random cases with no spin in the narrower cells, VASP's r²SCAN+rVV10 gave the saddles' heights over their two ends within 0.008 eV of this program's on average (1.0% of their mean size), and 0.04 eV at worst."], "search": "The learned potential PET-MAD relaxed 56 starts, and then 32 changes to the lowest. The starts brought the free molecule down onto the layer or into a hole in it, or took its poses from the clean face, so a lower form may lie behind a barrier. Another learned potential relaxed the lowest again. DFT relaxed 5 of the proposed structures.", "reaction": "SiCl4(g) → SiCl4*", "its_energy_eV": {"covered": {"rev-vdW-DF2": -0.43, "r²SCAN+rVV10": -0.48, "optB88-vdW": -0.59, "RPBE": 0.32, "range": "0.91 eV, 200% of their mean size (0.16 eV without RPBE)", "signs": "differ, but only by RPBE's"}, "clean": {"rev-vdW-DF2": -0.39, "r²SCAN+rVV10": -0.44, "optB88-vdW": -0.51, "RPBE": 0.24}}, "rise_from_the_clean_face_eV": {"rev-vdW-DF2": -0.05, "r²SCAN+rVV10": -0.04, "optB88-vdW": -0.08, "RPBE": 0.07, "range": "0.15 eV, of values near zero (0.04 eV without RPBE)", "signs": "differ, but only by RPBE's"}, "in_rev-vdW-DF2": {"bonded": "it lies clear of the slab", "bonded_on_the_clean_face": "no bond to the slab", "bonds_to_the_slab_Å": "none, and the nearest contact is 3.71 Å", "own_bonds_Å": {"Cl1–Si2": 2.04, "Si2–Cl3": 2.04, "Si2–Cl4": 2.04, "Si2–Cl5": 2.03}, "bader_charge_e": -0.04, "bader_charges_e": {"Cl1": -0.72, "Si2": 2.86, "Cl3": -0.73, "Cl4": -0.72, "Cl5": -0.73}, "work_function_eV": {"the_layer_alone": 4.23, "with_it": 4.29}, "wavenumbers_cm-1": "11 18 27 29 35 41 137 141 204 206 207 394 581 583 586", "to_the_nearest_spectators_Å": ["Cl3–H(l) 3.06", "Cl4–H(l) 3.09", "Cl3–C(l) 3.77"], "structure_Å": "Cl1 0.00 0.00 5.39; Si2 -1.13 0.71 3.84; Cl3 0.02 1.91 2.67; Cl4 -2.69 1.80 4.58; Cl5 -1.83 -0.85 2.75; H(l) 2.99 2.54 2.32; H(l) -4.59 1.38 2.19; C(l) 2.79 -0.50 1.81"}, "run_times": ["a search for a fragment's layers with the learned potential PET-MAD (176 atoms): 6,573 s on 16 vCPUs (AMD EPYC).", "anneals by molecular dynamics, and relaxations with a learned potential, and not DFT (120 atoms): 118 s on one shared H100.", "relaxations with a learned potential, and not DFT, 2 runs (120 to 125 atoms): 1 to 2 s each on one shared H100.", "rev-vdW-DF2 relaxation of a slab in our DFT code, 9 runs (120 to 125 atoms): 216 to 600 s each on 16 vCPUs (AMD EPYC, Intel Xeon).", "rev-vdW-DF2 single point on a slab in our DFT code, with a search for lower electronic states, 4 runs (120 to 125 atoms): 54 to 1,012 s each on 16 vCPUs (AMD EPYC, Intel Xeon).", "a search for a fragment's poses with the learned potential PET-MAD (101 atoms): 627 s on 16 vCPUs (Intel Xeon).", "a search for a fragment's poses among spectators with the learned potential PET-MAD (125 atoms): 526 s on 16 vCPUs (Intel Xeon).", "r²SCAN+rVV10 single point on a slab in our DFT code, with a search for lower electronic states, 2 runs (120 to 125 atoms): 208 to 733 s each on 16 vCPUs (AMD EPYC, Intel Xeon).", "optB88-vdW single point on a slab in our DFT code, with a search for lower electronic states, 2 runs (120 to 125 atoms): 77 to 191 s each on 16 vCPUs (Intel Xeon).", "RPBE single point on a slab in our DFT code, with a search for lower electronic states, 2 runs (120 to 125 atoms): 38 to 54 s each on 16 vCPUs (AMD EPYC, Intel Xeon).", "rev-vdW-DF2 force constants of an adsorbate by finite differences in our DFT code (125 atoms): 1,075 s on 16 vCPUs (Intel Xeon)."]}